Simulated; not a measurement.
{"formula": "Cd2ZnS3", "space_group": "Imm2", "property": "surface energy and band edges", "of": {"face": "(1 3 2)", "terminations": ["S, with Cd2ZnS at 0.12 Å beneath it as cut", "S, with Cd2ZnS at 0.12 Å beneath it as cut"]}, "method": {"name": "r²SCAN on a slab, with HSE06 for the band edges that are marked so", "program": "dft", "known_error": "In our tests on ten faces, ionisation energies were on average 0.4 eV off in HSE06 and 0.8 in r²SCAN, and up to 1.1 and 1.7 too low (MgO), and seven faces' affinities 0.3 and 0.4 eV off on average, and up to 0.9 and 1.2; the surface energy is untested."}, "notes": ["The cut breaks 5.8 Cd–S (2.53 to 2.54 Å) and 2.9 Zn–S (2.33 to 2.37 Å) bonds per nm², for the two new faces together.", "The slab's two sides end in the same planes, but their atoms may lie differently, so its energy and stress are their means, and any pair of numbers has one for each.", "The slab is bare and stoichiometric. A learned potential (PET-OMat) chose its cut and starting positions, from which r²SCAN relaxed it, with its middle held. A reconstruction may have been missed.", "The remaining notes are on the crystal's structure and ground state.", "The gap in r²SCAN is typically 20 to 30% too narrow, by our tests."], "values": {"mean_surface_energy_J_per_m2": 0.48, "ionisation_energy_eV": [6.18, 6.33], "electron_affinity_eV": [4.41, 4.56], "ionisation_energy_hse06_eV": [6.57, 6.72], "electron_affinity_hse06_eV": [4.2, 4.36], "mean_tensile_surface_stress_averaged_over_directions_N_per_m": 0.1, "outer_atoms_move_out_from_slab_middle_A": [{"S": 0.04}, {"S": 0.16}]}, "structure": {"cell": {"a": 4.013, "b": 12.119, "c": 5.743}, "sites": [["Cd", "4d", 0, 0.3368, 0], ["Zn", "2a", 0, 0, 0.0013], ["S", "2b", 0, 0.5, 0.7219], ["S", "4d", 0, 0.1578, 0.7689]], "relaxed_in": "r²SCAN", "starting_structure": "a calculated one from the Alexandria database", "slab": {"atoms": 54, "thickness_A": 18.2, "surface_cell": {"a": 7.0, "b": 9.87, "gamma": 89.7}}}, "ground_state": {"method": "r²SCAN", "program": "dft", "energy_above_hull_meV_per_atom": 12, "magnetic_order": "none"}, "run_times": {"this_property": ["The learned potential PET-OMat, first guess at the structure, which DFT may not use (6 atoms): 8 s on 4 vCPUs (AMD EPYC).", "The learned potential PET-OMat, screening and relaxations of candidate slabs, 3 runs (at most 128 atoms): from 37 s (1 face) to 5.3 min (14 faces) on 16 vCPUs (AMD EPYC), summing to 7.0 min.", "r²SCAN relaxation in a fixed cell, 2 runs (cell with vacuum, 3 steps): 17 s (18 atoms, 12 k-points) and 42 s (36 atoms, 6 k-points) on 4 vCPUs (AMD EPYC).", "r²SCAN relaxation in a fixed cell, 4 runs (cell with vacuum): from 23 s (24 atoms, 12 k-points, 4 steps) to 44 s (54 atoms, 6 k-points, 5 steps) on 16 vCPUs (AMD EPYC), summing to 2.1 min.", "r²SCAN single point, 9 runs: from 6 s (6 atoms, 96 k-points) to 49 s (24 atoms, 20 k-points, cell with vacuum) on 4 vCPUs, summing to 3.6 min.", "r²SCAN single point, 4 runs (cell with vacuum): from 27 s (36 atoms, 9 k-points) to 47 s (54 atoms, 9 k-points) on 16 vCPUs (AMD EPYC), summing to 2.4 min.", "r²SCAN single point with band energies, 3 runs (cell with vacuum): from 41 s (24 atoms, 20 k-points, bands at 33 k-points) to 1.7 min (54 atoms, 8 k-points, bands at 18 k-points) on 16 vCPUs (AMD EPYC), summing to 4.1 min.", "r²SCAN single point with band energies, 2 runs (6 atoms, bands at 1 k-point): 8 s (72 k-points) and 10 s (48 k-points) on 4 vCPUs (AMD EPYC).", "HSE06 single point (6 atoms, 72 k-points): 8 s on 16 vCPUs (AMD EPYC).", "HSE06 single point, 3 runs (cell with vacuum): from 1.7 min (18 atoms, 9 k-points) to 12 min (36 atoms, 4 k-points) on 16 vCPUs (AMD EPYC), summing to 20 min.", "Together these used 10 vCPU-hours.", "These runs were for 3 cuts of its faces together."]}}